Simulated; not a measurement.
{"formula": "ZnVO3F", "space_group": "P2_1/m", "property": "elastic stiffness", "method": {"name": "r²SCAN, from the stresses under strains of about 1% with the atoms relaxed, at 0 K", "program": "dft", "known_error": "In our tests of r²SCAN on semiconductors and insulators without moments, the bulk modulus was typically 6% from the measured one (167 crystals), and the shear modulus 4%, mostly too high (57)."}, "notes": ["The constants are the independent ones, in Voigt's notation, with x along a and y in the plane of a and b.", "The first three moduli are a polycrystal's, as Hill's means of Reuss's and Voigt's bounds, and they give the sound speeds and the Debye temperature. The hydrostatic bulk modulus is a single crystal's, in the limit of zero pressure. The minimum conductivity is Cahill's estimate of what vibrations alone would carry in the same solid fully disordered, at high temperature, and isn't the crystal's.", "An elastically stable crystal can still have unstable vibrations.", "The remaining notes are on the crystal's structure and ground state.", "In our tests on thirteen oxides of pentavalent V, the gap in r²SCAN was from 13% narrower than the measured one to 30% wider, and more often wider."], "values": {"bulk_modulus_GPa": 130, "shear_modulus_GPa": 42.5, "young_modulus_GPa": 115, "poisson_ratio": 0.35, "elastically_stable": true, "elastic_constants_GPa": {"C11": 169, "C12": 88.0, "C13": 81.0, "C22": 256, "C23": 133, "C33": 204, "C44": 49.8, "C55": 47.4, "C66": 26.8, "C15": -1.1, "C25": -4.2, "C35": -40.5, "C46": 0.6}, "density_g_per_cm3": 4.66, "hydrostatic_bulk_modulus_GPa": 123, "bulk_modulus_bounds_GPa": [123, 137], "shear_modulus_bounds_GPa": [38.4, 46.6], "universal_anisotropy_index": 1.2, "bulk_over_shear_modulus": 3.05, "young_moduli_along_x_y_z_GPa": [127, 152, 95.0], "linear_compressibilities_along_x_y_z_per_TPa": [3.84, 0.85, 3.44], "longitudinal_sound_speed_km_per_s": 6.33, "transverse_sound_speed_km_per_s": 3.02, "mean_sound_speed_km_per_s": 3.4, "debye_temperature_K": 456, "minimum_lattice_thermal_conductivity_W_per_m_K": 1.4}, "structure": {"cell": {"a": 6.295, "b": 3.408, "c": 6.534, "beta": 111.3}, "sites": [["Zn", "2e", 0.1566, 0.25, 0.2056], ["V", "2e", 0.3214, 0.25, 0.7804], ["O", "2e", 0.0958, 0.25, 0.8798], ["O", "2e", 0.1893, 0.25, 0.5165], ["O", "2e", 0.5835, 0.25, 0.147], ["F", "2e", 0.6437, 0.25, 0.7385]], "relaxed_in": "r²SCAN", "starting_structure": "a calculated one from the Open Quantum Materials Database"}, "ground_state": {"method": "r²SCAN", "program": "dft", "energy_above_hull_meV_per_atom": 16, "magnetic_order": "none"}, "notes_on_the_results": {"notes": ["The remaining notes are on the crystal's structure and ground state.", "The crystal's relaxation began in space group P-1 with 12 atoms in the primitive cell, and ended within 0.03 Å of the higher symmetry of space group P2_1/m."]}, "run_times": {"this_property": ["r²SCAN relaxation in a fixed cell for the elastic constants, 13 runs (12 atoms, 144 k-points): from 5 s (1 step) to 19 s (7 steps) on 16 vCPUs, summing to 2.6 min."]}}